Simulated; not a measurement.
{"formula": "Na4Li5(BO3)3", "space_group": "C2/c", "property": "relaxed structure and formation energy", "method": {"name": "r²SCAN", "program": "dft", "known_error": "On oxides and halides in our tests, it missed measured formation enthalpies by 0.07 eV per atom and volumes by 1% on average. Its competing phases and elements may have used any of our builds. Put on one zero, their energies agreed within 0.13 meV per atom in nine of ten, but about one magnetic run in fifty ended in another state."}, "notes": ["A learned potential took the relaxation's first steps, and DFT finished it. No distortion of lower symmetry was looked for, except any that an order of spins or orbitals brings, so the crystal may be unstable against one.", "The hull is built from a list of measured and predicted phases of these elements, in the same method. Most of those were relaxed by a learned potential and then loosely by DFT, which in a few left the potential's cell as it was.", "A label such as Na1 counts that element's sites, in the structure's order.", "The formation energy is relative to bcc Na, bcc Li, α-rhombohedral B and O₂ molecules.", "Our list of phases has no other structure of this formula, so none was compared.", "The gap in r²SCAN is typically 20 to 30% too narrow, by our tests."], "structure": {"cell": {"a": 12.366, "b": 7.299, "c": 9.73, "beta": 107.64}, "sites": [["Na", "8f", 0.1213, 0.2423, 0.0154], ["Na", "8f", 0.2217, 0.4448, 0.285], ["Li", "4e", 0, 0.2783, 0.25], ["Li", "8f", 0.0455, 0.0312, 0.6397], ["Li", "8f", 0.0929, 0.3899, 0.5116], ["B", "4e", 0, 0.6049, 0.25], ["B", "8f", 0.1676, 0.0844, 0.404], ["O", "4e", 0, 0.7929, 0.25], ["O", "8f", 0.0275, 0.4943, 0.6448], ["O", "8f", 0.088, 0.1205, 0.4765], ["O", "8f", 0.1455, 0.1463, 0.2632], ["O", "8f", 0.2365, 0.4853, 0.0291]], "relaxed_in": "r²SCAN", "before_relaxation": {"source": "a measured one from the Crystallography Open Database", "space_group": "C2/c", "cell": {"a": 12.388, "b": 7.296, "c": 9.738, "beta": 107.29}, "sites": [["Na", "8f", 0.1224, 0.2444, 0.0171], ["Na", "8f", 0.2234, 0.4455, 0.2878], ["Li", "4e", 0, 0.277, 0.25], ["Li", "8f", 0.0441, 0.033, 0.6377], ["Li", "8f", 0.0934, 0.3887, 0.5141], ["B", "4e", 0, 0.6044, 0.25], ["B", "8f", 0.1683, 0.0837, 0.4041], ["O", "4e", 0, 0.7918, 0.25], ["O", "8f", 0.0271, 0.4937, 0.6452], ["O", "8f", 0.0879, 0.1207, 0.4754], ["O", "8f", 0.1461, 0.144, 0.2633], ["O", "8f", 0.2381, 0.4867, 0.0308]]}}, "values": {"formation_energy_eV_per_atom": -2.308, "energy_above_hull_meV_per_atom": 0, "cohesive_energy_eV_per_atom": 4.99, "band_gap_eV": 4.67, "gap_is_direct": false, "least_direct_gap_eV": 4.7, "density_g_per_cm3": 2.41, "volume_Å3_per_atom": 9.96, "magnetic_order": "none", "dimensions_of_bonding": 3, "is_polar": false, "nearest_neighbours_Å": {"B–O": 1.37, "Li–O": 1.87, "Na–O": 2.25}, "neighbours": {"Na1": "8 O at 2.25 to 2.76 Å and 3 Li (2 at 2.65 and 1 at 2.71 Å)", "Na2": "6 O at 2.36 to 2.80 Å and 1 Li at 2.75 Å", "Li1": "6 O (2 at 2.01, 2 at 2.03 and 2 at 2.43 Å) [distorted LiO₆ trigonal prism]", "Li2 and Li3": "4 O at 1.87 to 2.02 Å [LiO₄, with angles of 89 to 121°]", "B1 and B2": "3 O at 1.37 to 1.40 Å", "O1": "1 B at 1.37 Å, 2 Li at 1.87 Å and 2 Na at 2.58 Å", "O2": "1 B at 1.38 Å, 3 Li (1 at 1.88, 1 at 1.97 and 1 at 2.03 Å) and 3 Na (1 at 2.42, 1 at 2.73 and 1 at 2.74 Å)", "O3": "1 B at 1.40 Å, 4 Li (3 at 1.93 to 2.02 and 1 at 2.43 Å) and 3 Na (1 at 2.69, 1 at 2.76 and 1 at 2.80 Å)", "O4": "1 B at 1.39 Å, 2 Li at 1.94 and 2.01 Å and 3 Na (2 at 2.36 and 1 at 2.44 Å)", "O5": "1 B at 1.37 Å, 1 Li at 1.96 Å and 4 Na at 2.25 to 2.57 Å"}, "shortest_distances_of_other_pairs_Å": {"Li–B": 2.38, "Li–Li": 2.59, "Na–B": 2.75, "Na–Na": 2.94}, "lowest_mixture_of_other_formulas": [{"formula": "NaLi2BO3", "space_group": "P2_1/c", "share_of_atoms": 0.833, "formation_energy_eV_per_atom": -2.34, "structure_is_from": "the Materials Project"}, {"formula": "Na3BO3", "space_group": "P2_1/c", "share_of_atoms": 0.167, "formation_energy_eV_per_atom": -2.142, "structure_is_from": "the Materials Project"}], "energy_above_that_mixture_meV_per_atom": -1}, "measured": ["Measured at an unlisted temperature: a = 12.388 Å, b = 7.296 Å, c = 9.738 Å and β = 107.29° (Miessen and Hoppe, Zeitschrift für anorganische und allgemeine Chemie, 1986; COD 1510932). The relaxed volume is 0.4% smaller. In the measured cell, the relaxed fractional coordinates put every atom within 0.03 Å of its measured place.", "Measured: density 2.37 g/cm³ (single crystal, directly measured density).", "Measured: density 2.397 g/cm³ (single crystal, X-ray density, X-ray diffraction).", "Measured: volume 10.00 Å³/atom (diffraction)."], "notes_on_the_results": {"notes": ["Through its 8 O, Na1 shares faces with 2 Na and 5 Li, edges with 3 Na and 2 B, and corners with 5 Na, 5 Li and 4 B. Through its 6 O, Na2 shares faces with 2 Na, edges with 3 Li and 2 B, and corners with 8 Na (Na–O–Na 105 to 170°), 7 Li and 2 B. Through its 6 O, Li1 shares faces with 2 Na, edges with 2 Na, 4 Li and 3 B, and corners with 8 Na and 4 Li (Li–O–Li 138 to 148°). Through its 4 O, Li2 shares faces with 2 Na, edges with 1 Na and 2 Li, and corners with 3 Na, 4 Li (Li–O–Li 93 to 138°) and 4 B. Through its 4 O, Li3 shares faces with 2 Na, edges with 1 Na and 2 Li, and corners with 5 Na, 3 Li (Li–O–Li 101 to 148°) and 4 B. Through its 3 O, B1 shares edges with 2 Na and 1 Li, and corners with 4 Na and 6 Li. Through its 3 O, B2 shares edges with 3 Na and 1 Li, and corners with 4 Na and 5 Li.", "The relaxed crystal is itself among the listed phases, one from the Materials Project, and the Materials Project or the COD lists a sample in its space group.", "No moments survive from a start with parallel spins.", "The band gap is indirect, from the zone-boundary point k = (0.5, 0.5, 0) to Γ. The least direct gap lies at Γ. Here k is in the reciprocal axes of the conventional cell."]}, "run_times": {"relaxation_and_ground_state": ["The learned potential PET-MAD, first guess at the structure, which DFT may not use (42 atoms): 15 s on 4 vCPUs (AMD EPYC).", "r²SCAN single point, 2 runs (42 atoms): 11 s (24 k-points, spin-polarised) and 14 s (100 k-points) on 16 vCPUs (AMD EPYC).", "r²SCAN relaxation (42 atoms, 24 k-points, 5 steps): 12 s on 16 vCPUs (AMD EPYC).", "r²SCAN single point with band energies, 2 runs (42 atoms, 24 k-points): 10 s (bands at 20 k-points) and 16 s (bands at 62 k-points) on 16 vCPUs (AMD EPYC).", "Together these used 18 vCPU-minutes."]}}